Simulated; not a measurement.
{"formula": "CuMgCl4", "space_group": "P2_1/c", "property": "effective masses", "method": {"name": "r²SCAN+rVV10 without spin–orbit coupling or phonons, as the bare bands' conductivity masses, averaged over each edge's carriers at 300 K", "program": "The DFT code and BoltzTraP2 26.3.1"}, "notes": ["The layers lie in the ab plane.", "A carrier's mass is the harmonic mean over directions.", "The distance to the next band is the least at one k-point, among the states within 0.1 eV of the edge.", "The moments are held in their order, which a real crystal may have lost at 300 K. Another order, even of nearly the same energy, can halve or double a heavy mass.", "Values are capped at 50 mₑ. A heavier mass is only rough, and the interpolation's noise can make it far too light.", "The remaining notes are on the crystal's structure and ground state.", "Without a U, the gap in r²SCAN+rVV10 of a compound with moments on an open d shell can be several times too narrow.", "r²SCAN+rVV10 can choose the wrong magnetic order, or give one to a crystal that really has none."], "caution": "Some of these results are doubtful; see the notes after them.", "values": {"electron_mass_mₑ": 24, "electron_masses_by_direction_mₑ": {"at 29° from the normal to the bc plane": 14, "along b": 28, "at 10° from [10−1]": "over 50"}, "electron_mass_within_layers_mₑ": 28, "electron_density_of_states_mass_mₑ": 16, "effective_density_of_conduction_states_at_300_K_per_cm3": 1.6e+21, "distance_to_the_next_conduction_band_of_its_spin_eV": 0.0, "hole_mass_mₑ": 3.5, "hole_masses_by_direction_mₑ": {"along b": 1.4, "at 5° from a": 8.0, "at 5° from the normal to the ab plane": "over 50"}, "hole_mass_within_layers_mₑ": 2.4, "hole_density_of_states_mass_mₑ": 5.8, "effective_density_of_valence_states_at_300_K_per_cm3": 3.5e+20, "distance_to_the_next_valence_band_of_its_spin_eV": 0.0}, "structure": {"cell": {"a": 6.059, "b": 3.639, "c": 12.902, "beta": 116.79}, "sites": [["Cu", "2a", 0, 0, 0], ["Mg", "2d", 0.5, 0, 0.5], ["Cl", "4e", 0.2055, 0.0021, 0.8844], ["Cl", "4e", 0.284, 0.579, 0.1208]], "relaxed_in": "r²SCAN+rVV10", "starting_structure": "a calculated one from the Alexandria database"}, "ground_state": {"method": "r²SCAN+rVV10", "program": "dft", "energy_above_hull_meV_per_atom": 25, "magnetic_order": "antiferromagnetic"}, "notes_on_the_results": {"notes": ["Electrons: 14.1 mₑ at 29° from the normal to the bc plane, 27.7 along b and 60 at 10° from [10−1], with a harmonic mean of 24.3. Within the layers the mass runs from 27.7 mₑ along b to 29.4 along a, with a harmonic mean of 28.5. Their density-of-states mass, with all bands and valleys, is 16.2 mₑ. At the edge's own wavevector, the next band of its spin lies 0.09 eV higher. Among the states within 0.1 eV of the edge, that vertical distance falls to zero.", "Holes: 1.42 mₑ along b, 7.96 at 5° from a and 56 at 5° from the normal to the ab plane, with a harmonic mean of 3.55. Within the layers the mass runs from 1.42 mₑ along b to 8.02 along a, with a harmonic mean of 2.42. Their density-of-states mass, with all bands and valleys, is 5.81 mₑ. At the edge's own wavevector, the next band of its spin lies 0.02 eV lower. Among the states within 0.1 eV of the edge, that vertical distance falls to zero.", "The gap of these bands, 0.91 eV, is well under HSE06's, 2.85, but HSE06 can overstate the gaps of such compounds, so either may be the nearer.", "The magnetic cell is twice as large as the crystal's primitive cell. That folds the bands, so the next band can be the same one, brought from another wavevector.", "A check of the slopes at some points suggests that the interpolation makes the electrons about 11% too heavy."], "on_the_method": {"known_error": "We have no test on magnets or on bands as narrow as its electrons' and holes', whose masses depend strongly on the functional, and whose real carriers often hop as small polarons."}}, "run_times": {"this_property": ["r²SCAN+rVV10 single point with band energies, 6 runs (24 atoms, 84 k-points, spin-polarised): from 19 s (bands at 2 k-points) to 2.8 min (bands at 320 k-points) on 16 vCPUs (Intel Xeon), summing to 8.0 min.", "BoltzTraP2, band interpolation and Boltzmann transport (24 atoms, 14 bands, 295 irreducible k-points): 6 s on 4 vCPUs (AMD EPYC).", "Together these used 2.1 vCPU-hours."]}}